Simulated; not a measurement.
{"formula": "RbNpTiO5", "space_group": "C2/c", "property": "relaxed structure and formation energy", "method": {"name": "r²SCAN", "program": "dft", "known_error": "On compounds of Pa to Cm in our tests, with or without rVV10, it missed over 50 measured formation enthalpies by 0.07 to 0.08 eV per atom and 147 volumes by 2.2% on average."}, "notes": ["A learned potential took the relaxation's first steps, and DFT finished it. No distortion of lower symmetry was looked for, except any that an order of spins or orbitals brings, so the crystal may be unstable against one.", "The values with spin–orbit coupling rest on a further run, with no atom moved and the spins started along c. All the others leave it out. With Pa to Cm we haven't tested the coupling's effect on the formation energy against measurement, and it can differ much between functionals and between programs.", "The hull is built from a list of measured and predicted phases of these elements, in the same method. Most of those were relaxed by a learned potential and then loosely by DFT, which in a few left the potential's cell as it was.", "In our tests the cohesive energies of 22 transition metals missed by 0.4 eV per atom on average, and a compound carries its elements' errors in proportion.", "In our tests the cohesive energies of Th to Cm missed by up to 1 eV per atom.", "A label such as O1 counts that element's sites, in the structure's order.", "The formation energy is relative to bcc Rb, α-Np, ω-Ti (lower in r²SCAN than its usual form) and O₂ molecules.", "Our list of phases has no other structure of this formula, so none was compared.", "A partly filled 5f shell has several states in r²SCAN, and a calculation can end in one that is up to 0.1 eV per atom above the lowest, with another gap and another ranking of the magnetic orders.", "The moments on neptunium are the spins alone, without the orbital moment, which opposes the spin and is usually as large or larger. The real moments on neptunium, and their order, may be quite different, or they may vanish.", "Neptunium has no stable isotope, so this crystal is radioactive.", "With spin–orbit coupling a gap in r²SCAN is usually too narrow, so it needn't be nearer the real one than the gap without.", "r²SCAN can choose the wrong magnetic order, or give one to a crystal that really has none."], "caution": "Some of these results are doubtful; see the notes after them.", "structure": {"cell": {"a": 7.58, "b": 9.911, "c": 7.984, "beta": 115.6}, "sites": [["Rb", "4e", 0, 0.3359, 0.25], ["Np", "4a", 0, 0, 0], ["Ti", "4e", 0, 0.6935, 0.25], ["O", "4e", 0, 0.0586, 0.25], ["O", "8f", 0.0843, 0.1967, 0.6091], ["O", "8f", 0.1952, 0.4163, 0.8946]], "relaxed_in": "r²SCAN", "before_relaxation": {"source": "a calculated one from the Alexandria database", "space_group": "C2/c", "cell": {"a": 7.599, "b": 9.984, "c": 8.058, "beta": 115.54}, "sites": [["Rb", "4e", 0, 0.3326, 0.25], ["Np", "4a", 0, 0, 0], ["Ti", "4e", 0, 0.6911, 0.25], ["O", "4e", 0, 0.0557, 0.25], ["O", "8f", 0.0804, 0.2004, 0.6077], ["O", "8f", 0.1995, 0.421, 0.8913]]}}, "values": {"formation_energy_eV_per_atom": -3.062, "energy_above_hull_meV_per_atom": 77, "cohesive_energy_eV_per_atom": 6.06, "band_gap_eV": 0.83, "gap_is_direct": true, "least_direct_gap_eV": 0.83, "density_g_per_cm3": 5.53, "volume_Å3_per_atom": 16.9, "magnetic_order": "ferromagnetic", "kind_of_order_is_decided_in_this_method": false, "net_moment_μB_per_formula_unit": 2.0, "formation_energy_with_spin_orbit_eV_per_atom": -3.082, "band_gap_with_spin_orbit_eV": 0.67, "dimensions_of_bonding": 3, "is_polar": false, "nearest_neighbours_Å": {"Ti–O": 1.8, "Np–O": 2.08, "Rb–O": 2.75}, "neighbours": {"Rb": "7 O at 2.75 to 2.99 Å", "Np": "6 O (2 at 2.08, 2 at 2.12 and 2 at 2.25 Å) [NpO₆ octahedron, angles 84 to 96°]", "Ti": "4 O (2 at 1.80 and 2 at 1.86 Å) [TiO₄ tetrahedron, angles 105 to 112°]", "O1": "2 Np at 2.08 Å (148° apart) and 1 Rb at 2.75 Å", "O2": "1 Ti at 1.86 Å, 1 Np at 2.12 Å and 2 Rb at 2.87 and 2.99 Å", "O3": "1 Ti at 1.80 Å, 1 Np at 2.25 Å and 1 Rb at 2.84 Å"}, "shortest_distances_of_other_pairs_Å": {"Rb–Ti": 3.54, "Np–Ti": 3.63, "Rb–Np": 3.8, "Np–Np": 3.99}, "lowest_mixture_of_other_formulas": [{"formula": "Rb2Ti6O13", "space_group": "C2/m", "share_of_atoms": 0.438, "formation_energy_eV_per_atom": -3.185, "structure_is_from": "the Materials Project"}, {"formula": "Rb2Np2O7", "space_group": "Imma", "share_of_atoms": 0.229, "formation_energy_eV_per_atom": -2.879, "structure_is_by_analogy": true}, {"formula": "NpO2", "space_group": "Fm-3m", "share_of_atoms": 0.188, "formation_energy_eV_per_atom": -3.689, "structure_is_from": "the Materials Project"}, {"formula": "Rb2NpO4", "space_group": "I4/mmm", "share_of_atoms": 0.146, "formation_energy_eV_per_atom": -2.708, "structure_is_from": "the Materials Project"}], "energy_above_that_mixture_meV_per_atom": 77}, "notes_on_the_results": {"notes": ["Through its 6 O, Np shares corners with 2 Np (Np–O–Np 148°) and 4 Ti. Through its 4 O, Ti shares corners with 4 Np. That count leaves out Rb.", "The magnetic order is undecided, since the lowest states are too close to rank with confidence.", "The gap depends on the order: in r²SCAN and on the same k-points, another state, with opposed spins and no net moment, has a gap that is 0.11 eV wider.", "The band gap is direct, at Γ. Both edges of the gap belong to the majority spin. The valence bands are as high at a point near k = (0.15, 0, −0.24), to within 0.01 eV. r²SCAN puts the filled 5f levels of neptunium too high and the empty ones too low, so the real gap may be much wider than r²SCAN's, as it was by 1.5 to 2 eV in our tests of three dioxides. Here k is in the reciprocal axes of the conventional cell."]}, "run_times": {"relaxation_and_ground_state": ["The learned potential PET-OMat, first guess at the structure, which DFT may not use (16 atoms): 10 s on 4 vCPUs (AMD EPYC).", "r²SCAN single point, 2 runs (16 atoms): 22 s (84 k-points, light settings) and 91 s (36 k-points, spin-polarised) on 4 vCPUs (Intel Xeon).", "r²SCAN single point, 26 runs (spin-polarised): from 20 s (16 atoms, 96 k-points, light settings) to 7.5 min (64 atoms, 24 k-points, light settings) on 16 vCPUs, summing to 51 min.", "r²SCAN relaxation (16 atoms, 84 k-points, spin-polarised, 10 steps): 5.0 min on 16 vCPUs (Intel Xeon).", "r²SCAN single point with band energies, 3 runs (16 atoms, spin-polarised): from 23 s (45 k-points, bands at 18 k-points) to 2.2 min (192 k-points, bands at 178 k-points) on 16 vCPUs (Intel Xeon), summing to 3.7 min.", "r²SCAN+SOC single point with band energies, 2 runs (16 atoms, 45 k-points): 3.8 min (bands at 18 k-points) and 8.5 min (with a search for the band edges over many further k-points) on 16 vCPUs (Intel Xeon).", "Together these used 19 vCPU-hours."]}}